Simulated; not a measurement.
{"formula": "YMgRh", "space_group": "P-62m", "property": "orbital make-up of the electronic states", "method": {"name": "r²SCAN, with Löwdin's projections of the states", "program": "our DFT code", "known_error": "In our tests on 61 crystals, our DFT code and VASP agreed within 0.05 eV on a centre and 1 point on a share nine times in ten, but another choice of orbitals often changes a share by 10 to 60% of itself, and typically moves a centre by 0.1 eV, or by 0.3 for an early metal's d and 0.7 for a metal's p."}, "notes": ["Our DFT code projects the states on free atoms' orbitals, made orthogonal by Löwdin's method, and our own script averages over energy, so counts and shares are approximate.", "A shell's centre is the mean energy of the middle 80% of its filled states, over all its element's atoms, and its marks are the means around their 10% and 90% points. Its count includes its share of the bonds, so a formally empty shell has one too.", "Energies are from the Fermi level, and states are counted down to −12 eV, or −17 for Y 4d. A shell may have gaps between its marks, so its centre is a mean and needn't be a level. Weight in a distant band can pull a mark far out, and the centre too.", "Densities of states are of both spins, and are converged to about 5%, except beside narrow peaks and in dips. Those at the Fermi level are averaged over about 0.1 eV, so beside a steep edge they take in its tail.", "The rest of the states lies in shells that aren't named, such as most elements' outer s, or in no orbital, as between the atoms. Most metals' empty p shells aren't projected on, so their neighbours' counts and shares take in part of that weight.", "The d shell of Y is wide enough to take in part of the neighbours' states, so its weight in the filled states and at the Fermi level can be too high."], "caution": "The crystal's structure or ground state is in some doubt; see the notes after the results.", "values": {"filled_shells": {"Y 4d": {"electrons_per_atom": 2.1, "centre_eV": -2.3, "lower_mark_eV": -3.8, "upper_mark_eV": -0.5}, "Rh 4d": {"electrons_per_atom": 8.7, "centre_eV": -2.36, "lower_mark_eV": -3.2, "upper_mark_eV": -1.6}}, "states_at_the_fermi_level_per_eV_per_atom": 0.52, "mean_states_per_eV_per_atom_in_ranges_from_the_fermi_level": {"−1.5 to 0 eV": 0.42, "−0.3 to 0 eV": 0.36, "0 to 0.3 eV": 0.69, "0 to 1.5 eV": 0.73}, "shares_at_the_fermi_level_percent": {"Y 4d": 46, "Rh 4d": 19, "the rest": 35}, "states_at_the_fermi_level_per_eV_per_atom_of_its_element": {"Y 4d": 0.72, "Rh 4d": 0.29}}, "structure": {"cell": {"a": 7.279, "c": 4.035}, "sites": [["Y", "3f", 0.4124, 0, 0], ["Mg", "3g", 0.7575, 0, 0.5], ["Rh", "1a", 0, 0, 0], ["Rh", "2d", "1/3", "2/3", 0.5]], "relaxed_in": "r²SCAN", "starting_structure": "a calculated one from the Open Quantum Materials Database"}, "ground_state": {"method": "r²SCAN", "program": "our DFT code", "energy_above_hull_meV_per_atom": 8, "magnetic_order": "none"}, "notes_on_the_results": {"notes": ["Within 1.5 eV of the Fermi level the density of states, per eV and atom and averaged over about 0.1 eV, is highest (0.91) at +1.10 eV. Within 1.5 eV of the Fermi level it is lowest (0.27) at −0.30 eV.", "The remaining notes are on the crystal's structure and ground state.", "The crystal lies 8 meV per atom above another structure of this formula, one built by analogy with a form of NdMgRh, in space group Pnma."]}, "run_times": {"this_property": ["Our DFT code, r²SCAN single point with density of states (9 atoms, 324 k-points, 1,936-point k-mesh for the density of states): 25 s on 16 vCPUs (AMD EPYC)."]}}